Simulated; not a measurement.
{"formula": "Ba4ZrAs4", "space_group": "P4_2/nmc", "property": "orbital make-up of the electronic states", "method": {"name": "r²SCAN+rVV10, with Löwdin's projections of the states", "program": "our DFT code", "known_error": "In our tests on 61 crystals, our DFT code and VASP agreed within 0.05 eV on a centre and 1 point on a share nine times in ten, but another choice of orbitals often changes a share by 10 to 60% of itself, and typically moves a centre by 0.1 eV, or by 0.3 for an early metal's d and 0.7 for a metal's p."}, "notes": ["Our DFT code projects the states on free atoms' orbitals, made orthogonal by Löwdin's method, and our own script averages over energy, so counts and shares are approximate.", "A shell's centre is the mean energy of the middle 80% of its filled states, over all its element's atoms, and its marks are the means around their 10% and 90% points. Its count includes its share of the bonds, so a formally empty shell has one too.", "Energies are from the valence-band top, and states are counted down to −17 eV. A shell may have gaps between its marks, so its centre is a mean and needn't be a level. Weight in a distant band can pull a mark far out, and the centre too.", "The shares of the highest filled and the lowest empty state are means over any states that are degenerate with them. Those within 0.3 eV can differ, since a flatter band nearby can outweigh that state.", "The rest of the states lies in shells that aren't named, such as most elements' outer s, or in no orbital, as between the atoms. Most metals' empty p shells aren't projected on, so their neighbours' counts and shares take in part of that weight.", "The empty d shell of Ba is projected on for the shares, and not for the counts.", "The d shell of Ba is wide enough to take in part of the neighbours' states, so its weight in the filled states can be too high.", "These states are calculated without spin–orbit coupling, which would split Ba 5p.", "The remaining notes are on the crystal's structure and ground state.", "The gap in r²SCAN+rVV10 is typically 20 to 30% too narrow, by our tests."], "structure": {"origin_choice": 2, "cell": {"a": 9.421, "c": 7.131}, "sites": [["Ba", "8g", 0.25, 0.0254, 0.5838], ["Zr", "2a", 0.75, 0.25, 0.75], ["As", "8g", 0.25, 0.5224, 0.044]], "relaxed_in": "r²SCAN+rVV10", "starting_structure": "a calculated one from the Alexandria database"}, "values": {"filled_shells": {"Ba 5p": {"electrons_per_atom": 6.0, "centre_eV": -13.23, "lower_mark_eV": -13.5, "upper_mark_eV": -12.9}, "Zr 4d": {"electrons_per_atom": 3.0, "centre_eV": null, "lower_mark_eV": null, "upper_mark_eV": -1.1}, "As 4s": {"electrons_per_atom": 1.7, "centre_eV": -9.26, "lower_mark_eV": -10.0, "upper_mark_eV": -9.1}, "As 4p": {"electrons_per_atom": 4.6, "centre_eV": -1.27, "lower_mark_eV": -2.2, "upper_mark_eV": -0.4}}, "shares_within_0.3_eV_of_the_valence_band_top_percent": {"As 4p": 83, "Ba 5d": 12, "Zr 4d": 1, "the rest": 4}, "shares_within_0.3_eV_of_the_conduction_band_bottom_percent": {"Ba 5d": 72, "Zr 4d": 16, "As 4p": 6, "As 4s": 1, "the rest": 5}, "shares_of_the_highest_filled_state_percent": {"As 4p": 90, "Ba 5d": 5, "the rest": 5}, "shares_of_the_lowest_empty_state_percent": {"Ba 5d": 88, "Zr 4d": 6, "As 4p": 1, "the rest": 5}}, "ground_state": {"method": "r²SCAN+rVV10", "program": "our DFT code", "energy_above_hull_meV_per_atom": 3, "magnetic_order": "none"}, "notes_on_the_results": {"notes": ["Part of Zr 4d lies far down, among the s bands, which pull its lower mark down to −6.5 eV, and can pull its centre too, which comes out at −1.80 eV, so neither is given as a value.", "The highest energy at which Ba 5p holds most of the states is −13.01 eV, and the next band begins 3.15 eV above that."]}, "run_times": {"this_property": ["Our DFT code, r²SCAN+rVV10 single point with density of states, 2 runs (18 atoms, 36 k-points, 288-point k-mesh for the density of states): 47 to 51 s each on 16 vCPUs (AMD EPYC).", "Of these, the runs added for the analysis of the shells (methods run: r²SCAN+rVV10) used 14 vCPU-minutes.", "Of these, the runs added for the analysis of the band edges (methods run: r²SCAN+rVV10) used 13 vCPU-minutes.", "A calculation may also rest on runs that weren't added for it."]}}